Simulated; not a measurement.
{"material": "amorphous SiO₂/largely crystalline HfO₂ with an oxide layer of 75% Al and 25% Zr", "family": "dipole layers between amorphous silica and largely crystalline hafnia", "design": {"dopant": "Al", "codopant": "Zr", "share": 25}, "added_cations_1e14_per_cm2": {"Al": 5.44, "Zr": 1.81}, "method": "Learned potentials made this structure. NEP89 quenched the two films, and PET-MAD relaxed them, and then, with every mass set to 25 u, melted the middle of the stack at 5000 K, held it at 3200 K for 4.5 ps, cooled it to 1400 K in 9 ps and then to 100 K, and relaxed it. r²SCAN at 500 eV (PAW, Γ point, dipole correction) then relaxed it for up to 12 steps, towards 0.12 eV/Å. Atoms tagged 0 stayed where the potentials put them, and those tagged 2 moved as one body. The undoped stacks' and crystalline oxides' values were calculated beforehand in the DFT code, with the same PAW files. A threshold shift is the vacuum step of a blank, which is the same stack with a layer of HfO₂, less this stack's.", "check_against_measurements": "This method missed its check: for six elements, differences between mean shifts were 0.32 V off, where 0.25 was allowed and predicting no change gives 0.44. That supports a large change's direction, and not its size. The other quantities are unchecked. Measured with Al alone, in other stacks: +40 mV for each 10¹⁴/cm² (Suarez-Segovia et al., IEEE Electron Device Letters), and +0.12 V for 0.56 nm of its oxide (Zheng et al., IEEE Transactions on Electron Devices, 2022). No measured shift was compared for Zr.", "limits": "There is no silicon channel, gate metal or fixed charge, and the layer was put at the interface by hand. The potentials have no explicit long-range electrostatics. PET-MAD's energies favour large dipoles more than r²SCAN's do, so it probably exaggerates differences between layers. The slab's free faces can set its gap. The melt's height is fixed by an assumed volume for each oxide, which the added thickness mostly repeats.", "note": "This is one small glass. Its step scatters from glass to glass by 0.6 to 1.2 V, depending on the layer, so only the mean of many is a prediction. A state's shares are as the DFT code divides it among the atoms, and another division would give other shares.", "zero_of_the_shifts": "The blank only adds HfO₂ to HfO₂, which should shift nothing, yet its vacuum step lies 0.26 ± 0.05 V from that of the stack with no layer, for an unknown cause. So the zero of these shifts is unsure by about that much, and those from the blank were mostly more negative than the measured ones.", "threshold_shift_of_all_cells_V": {"mean": 0.137, "standard_error": 0.077, "cells": 126, "mean_from_the_stack_with_no_layer": 0.397}, "r2SCAN": {"vacuum_step_hafnia_less_silica_eV": -2.477, "slab_gap_eV": 3.85, "highest_filled_state_shares": {"Si": 0.02, "O": 0.95, "Hf": 0.0, "Zr": 0.01, "Al": 0.01}, "lowest_empty_state_shares": {"Si": 0.0, "O": 0.39, "Hf": 0.61, "Zr": 0.0, "Al": 0.0}, "threshold_shift_V": 0.335, "largest_force_left_eV_per_angstrom": 0.077, "dopants": {"Al": {"effective_coordination_number": 4.06, "oxygen_bond_angstrom": 1.781, "share_of_its_oxygens_on_Si": 0.44, "share_of_its_oxygens_on_Hf": 0.44}, "Zr": {"effective_coordination_number": 4.52, "oxygen_bond_angstrom": 2.026, "share_of_its_oxygens_on_Si": 0.44, "share_of_its_oxygens_on_Hf": 0.33}}, "Si_O_Si_bridges": 43, "oxygens_on_one_Si": 10, "O_O_bonds": 0}, "structure_from_the_learned_potentials": {"cell_angstrom": [10.5, 10.5, 29.0], "elements": "Si Si O O O Si O Si Si O O Si O O Si O O O O O O Si O O Si Si Si Si O O O Si O O O O Si O Si O O O O O Si O O O Si O O Si O Si O O Si O O O Si O Si O O O O O Si O Si O Hf O Hf O O O O O O O O O Hf Hf Hf Hf O O O O O O O Hf Hf Hf O O O O O Hf Hf O O O O Hf O Hf O O O Hf O Hf Hf O Hf O O Hf O O O O Hf Hf Hf O Hf O O O O O Hf O Hf O O O Zr O O O Al O Al O O O O Al O O Zr Al O Al Al O O", "tags": "110100111011100001001011010000100110001000000011011111000101111100111011111111111121212121222112112221222221222212122122121212212121112121111222111111111111111111111", "positions_angstrom": [[1.27, 6.728, 13.932], [5.753, 7.567, 9.772], [6.332, 1.3, 5.441], [3.55, 4.225, 11.967], [5.314, 8.679, 8.649], [4.929, 1.329, 6.295], [4.519, 1.746, 11.815], [7.428, 3.917, 10.704], [10.128, 1.645, 15.0], [9.841, 3.925, 7.168], [5.822, 3.711, 10.616], [8.868, 1.393, 11.998], [1.024, 3.564, 11.679], [1.359, 10.039, 5.688], [8.41, 9.022, 7.636], [3.289, 8.158, 5.868], [5.456, 6.79, 6.665], [7.689, 5.21, 11.685], [3.045, 9.826, 7.881], [9.927, 9.384, 7.206], [4.512, 6.633, 10.261], [8.284, 3.799, 7.63], [2.254, 1.466, 10.556], [9.153, 1.603, 13.615], [10.483, 0.13, 6.333], [9.171, 8.178, 13.289], [7.74, 1.018, 6.216], [6.879, 6.454, 7.359], [4.402, 2.863, 6.375], [0.426, 1.409, 7.203], [1.137, 1.368, 14.602], [3.821, 6.833, 6.647], [3.861, 0.31, 5.605], [6.685, 1.359, 14.958], [0.48, 5.659, 14.834], [8.003, 7.577, 7.03], [0.567, 2.962, 7.595], [3.082, 6.84, 8.126], [0.897, 2.308, 10.649], [7.867, 2.301, 7.202], [8.279, 9.181, 9.228], [9.19, 0.723, 5.462], [6.716, 6.516, 8.978], [3.444, 5.372, 6.021], [4.472, 10.071, 8.654], [1.948, 3.514, 7.02], [5.91, 6.947, 15.892], [4.13, 10.28, 10.236], [2.856, 9.693, 6.251], [0.24, 7.963, 13.647], [8.081, 2.707, 11.536], [3.463, 5.816, 9.301], [6.531, 8.364, 10.949], [7.216, 5.678, 13.162], [8.104, 3.951, 9.222], [0.556, 2.949, 9.213], [3.469, 4.04, 6.97], [10.263, 1.3, 11.198], [7.447, 10.14, 6.998], [8.392, 9.408, 13.924], [4.876, 3.3, 11.889], [2.82, 10.492, 12.756], [2.077, 4.791, 11.613], [1.607, 6.0, 12.526], [3.98, 4.497, 8.476], [5.157, 0.792, 7.829], [2.154, 5.394, 10.113], [7.961, 0.137, 11.48], [3.388, 0.667, 11.412], [7.414, 4.981, 6.934], [7.976, 9.145, 10.826], [9.055, 8.274, 11.661], [7.718, 6.359, 19.464], [0.758, 2.553, 18.076], [7.537, 1.276, 19.469], [2.318, 5.312, 19.705], [2.445, 3.792, 16.116], [8.304, 6.82, 13.748], [8.073, 10.102, 18.608], [2.303, 9.768, 15.99], [7.797, 5.048, 17.514], [9.418, 2.26, 19.806], [2.424, 9.524, 23.55], [4.782, 0.191, 17.468], [2.422, 2.84, 22.024], [2.424, 3.923, 18.296], [5.922, 8.089, 22.03], [9.445, 8.785, 17.823], [4.172, 6.686, 21.544], [5.852, 2.624, 19.782], [9.424, 9.521, 23.555], [7.672, 9.208, 21.737], [2.422, 1.464, 23.497], [9.46, 7.771, 19.761], [2.62, 0.057, 19.256], [4.174, 0.175, 23.122], [2.303, 9.11, 17.785], [9.439, 3.616, 18.113], [2.423, 6.715, 23.5], [0.673, 9.208, 21.734], [0.675, 6.687, 21.543], [5.93, 7.811, 19.895], [0.672, 3.958, 21.732], [5.922, 2.841, 22.025], [7.674, 0.174, 23.123], [2.42, 4.273, 23.551], [7.671, 6.688, 21.544], [9.43, 5.119, 19.539], [4.171, 1.437, 21.541], [7.673, 5.424, 23.123], [0.675, 1.436, 21.539], [9.423, 2.84, 22.024], [0.81, 7.699, 17.807], [5.924, 4.269, 23.554], [4.749, 9.435, 14.57], [4.172, 5.424, 23.125], [7.674, 1.436, 21.54], [6.049, 9.159, 18.166], [0.673, 5.424, 23.122], [9.423, 6.711, 23.497], [0.876, 1.182, 19.463], [4.173, 3.958, 21.736], [2.388, 7.8, 19.882], [9.423, 8.09, 22.028], [0.359, 10.15, 18.341], [4.176, 9.211, 21.733], [9.423, 1.46, 23.493], [4.167, 8.116, 17.98], [2.424, 8.091, 22.027], [4.26, 1.195, 19.298], [0.674, 0.175, 23.12], [4.058, 2.634, 17.826], [4.152, 6.627, 19.405], [0.603, 4.963, 17.602], [5.922, 9.518, 23.559], [5.865, 0.035, 19.727], [9.423, 4.271, 23.552], [2.519, 2.547, 19.901], [5.893, 3.938, 18.07], [7.558, 7.617, 17.923], [0.684, 6.469, 19.393], [5.924, 1.458, 23.492], [7.673, 3.958, 21.734], [5.92, 6.71, 23.5], [4.67, 7.516, 14.456], [6.032, 5.304, 19.557], [3.916, 1.368, 15.136], [5.707, 3.538, 13.219], [6.544, 3.139, 14.655], [2.713, 7.134, 14.55], [3.9, 2.848, 16.004], [6.762, 9.727, 16.291], [5.504, 3.604, 16.018], [7.624, 2.594, 17.939], [7.51, 4.703, 14.51], [5.295, 0.241, 15.654], [9.366, 0.576, 15.966], [4.134, 5.14, 17.984], [7.8, 6.495, 15.967], [7.907, 0.009, 15.167], [9.205, 7.862, 16.104], [2.558, 0.3, 14.516], [0.812, 4.374, 15.862], [10.009, 3.142, 15.805], [5.79, 6.437, 13.168]]}, "structure_after_r2SCAN": {"cell_angstrom": [10.5, 10.5, 29.0], "elements": "Si Si O O O Si O Si Si O O Si O O Si O O O O O O Si O O Si Si Si Si O O O Si O O O O Si O Si O O O O O Si O O O Si O O Si O Si O O Si O O O Si O Si O O O O O Si O Si O Hf O Hf O O O O O O O O O Hf Hf Hf Hf O O O O O O O Hf Hf Hf O O O O O Hf Hf O O O O Hf O Hf O O O Hf O Hf Hf O Hf O O Hf O O O O Hf Hf Hf O Hf O O O O O Hf O Hf O O O Zr O O O Al O Al O O O O Al O O Zr Al O Al Al O O", "tags": "110100111011100001001011010000100110001000000011011111000101111100111011111111111121212121222112112221222221222212122122121212212121112121111222111111111111111111111", "positions_angstrom": [[1.365, 6.678, 13.888], [5.749, 7.563, 9.764], [6.332, 1.3, 5.441], [3.565, 4.206, 11.94], [5.314, 8.679, 8.649], [4.929, 1.329, 6.295], [4.503, 1.726, 11.764], [7.432, 3.871, 10.67], [10.237, 1.623, 14.886], [9.841, 3.925, 7.168], [5.822, 3.719, 10.595], [8.87, 1.351, 11.944], [1.046, 3.502, 11.678], [1.359, 10.039, 5.688], [8.41, 9.022, 7.636], [3.289, 8.158, 5.868], [5.456, 6.79, 6.665], [7.814, 5.166, 11.588], [3.045, 9.826, 7.881], [9.927, 9.384, 7.206], [4.503, 6.632, 10.261], [8.284, 3.799, 7.63], [2.245, 1.412, 10.53], [9.227, 1.62, 13.544], [10.483, 0.13, 6.333], [9.31, 8.139, 13.202], [7.74, 1.018, 6.216], [6.879, 6.454, 7.359], [4.402, 2.863, 6.375], [0.426, 1.409, 7.203], [1.243, 1.334, 14.504], [3.821, 6.833, 6.647], [3.861, 0.31, 5.605], [6.804, 1.25, 14.813], [0.563, 5.623, 14.804], [8.003, 7.577, 7.03], [0.567, 2.962, 7.595], [3.082, 6.84, 8.126], [0.9, 2.268, 10.619], [7.867, 2.301, 7.202], [8.279, 9.181, 9.228], [9.19, 0.723, 5.462], [6.716, 6.516, 8.978], [3.444, 5.372, 6.021], [4.472, 10.071, 8.654], [1.948, 3.514, 7.02], [6.122, 6.84, 15.766], [4.15, 10.243, 10.23], [2.856, 9.693, 6.251], [0.375, 7.929, 13.56], [8.014, 2.634, 11.521], [3.462, 5.815, 9.293], [6.55, 8.326, 10.956], [7.354, 5.635, 13.048], [8.104, 3.951, 9.222], [0.556, 2.949, 9.213], [3.469, 4.04, 6.97], [10.243, 1.267, 11.123], [7.447, 10.14, 6.998], [8.605, 9.389, 13.859], [4.876, 3.269, 11.847], [2.867, 10.395, 12.693], [2.088, 4.736, 11.567], [1.64, 5.948, 12.482], [3.98, 4.497, 8.476], [5.157, 0.792, 7.829], [2.148, 5.356, 10.082], [7.967, 0.076, 11.498], [3.396, 0.625, 11.369], [7.414, 4.981, 6.934], [7.992, 9.1, 10.812], [9.125, 8.233, 11.586], [7.929, 6.1, 19.249], [0.977, 2.337, 17.86], [7.746, 1.021, 19.254], [2.547, 5.053, 19.543], [2.644, 3.676, 15.919], [8.42, 6.781, 13.648], [8.31, 9.851, 18.456], [2.428, 9.62, 15.814], [7.993, 4.842, 17.351], [9.634, 1.996, 19.593], [2.643, 9.215, 23.337], [4.858, -0.09, 17.27], [2.641, 2.531, 21.812], [2.642, 3.692, 18.118], [6.141, 7.78, 21.817], [9.676, 8.552, 17.686], [4.391, 6.376, 21.331], [6.047, 2.355, 19.582], [9.643, 9.211, 23.342], [7.891, 8.898, 21.524], [2.641, 1.154, 23.284], [9.681, 7.496, 19.574], [2.812, -0.196, 19.09], [4.393, -0.135, 22.909], [2.521, 8.905, 17.582], [9.641, 3.384, 17.914], [2.642, 6.405, 23.287], [0.892, 8.898, 21.521], [0.894, 6.377, 21.33], [6.143, 7.548, 19.686], [0.891, 3.648, 21.519], [6.142, 2.531, 21.812], [7.893, -0.136, 22.91], [2.639, 3.963, 23.338], [7.89, 6.378, 21.331], [9.638, 4.86, 19.354], [4.39, 1.127, 21.328], [7.892, 5.114, 22.91], [0.894, 1.126, 21.326], [9.642, 2.53, 21.811], [1.043, 7.478, 17.626], [6.143, 3.959, 23.341], [4.982, 9.255, 14.402], [4.391, 5.115, 22.912], [7.893, 1.126, 21.327], [6.224, 8.907, 17.943], [0.892, 5.114, 22.909], [9.642, 6.401, 23.284], [1.08, 0.956, 19.239], [4.392, 3.649, 21.524], [2.607, 7.537, 19.688], [9.642, 7.78, 21.816], [0.578, 9.94, 18.111], [4.395, 8.901, 21.52], [9.642, 1.15, 23.28], [4.361, 7.858, 17.775], [2.643, 7.781, 21.814], [4.45, 0.944, 19.063], [0.893, -0.135, 22.908], [4.258, 2.41, 17.602], [4.365, 6.375, 19.202], [0.852, 4.779, 17.484], [6.141, 9.209, 23.346], [6.064, -0.215, 19.473], [9.642, 3.961, 23.339], [2.736, 2.287, 19.691], [6.113, 3.7, 17.898], [7.771, 7.399, 17.742], [0.914, 6.21, 19.184], [6.143, 1.149, 23.279], [7.892, 3.649, 21.522], [6.139, 6.4, 23.287], [4.802, 7.366, 14.361], [6.246, 5.044, 19.388], [4.047, 1.206, 14.995], [5.697, 3.453, 13.191], [6.707, 3.028, 14.483], [2.821, 7.026, 14.513], [4.095, 2.727, 15.788], [6.943, 9.639, 16.168], [5.698, 3.477, 15.867], [7.826, 2.369, 17.747], [7.667, 4.598, 14.337], [5.432, 0.081, 15.478], [9.485, 0.596, 15.886], [4.348, 4.908, 17.805], [8.004, 6.339, 15.819], [8.064, -0.033, 15.079], [9.402, 7.725, 15.941], [2.616, 0.222, 14.414], [1.016, 4.295, 15.73], [10.158, 3.115, 15.696], [5.902, 6.324, 13.049]]}, "run_times": ["melt and quench of 2 cells with the learned potential PET-MAD, 64 runs (165 atoms): 2,112 to 6,407 s each on 4 vCPUs (AMD EPYC, Intel Xeon).", "r²SCAN relaxation, 128 runs (165 atoms): 99 to 1,020 s each on 16 vCPUs (AMD EPYC, Intel Xeon).", "HSE06 single point, 3 runs (165 atoms): 383 to 416 s each on 16 vCPUs (AMD EPYC)."]}